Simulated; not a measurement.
{"property": "hyperfine couplings of a paramagnetic defect, as ESR and ENDOR would see them", "host": "α-quartz SiO₂", "formula": "SiO2", "defect": "Hf on a site of Si next to Sn on a site of Si", "symbol": "Hf_Si–Sn_Si", "charge": 1, "spin_S": "1/2", "method": "Every coupling is calculated by DFT, and not measured, in the plane-wave PAW program VASP 6.6.1 (a patched build), with the tensors as in Szász, Hornos, Marsman and Gali (Phys. Rev. B 88, 075202). Each is under its method's name: the screened hybrid HSE06; DD-PBE0, an unscreened hybrid with a share of 1/ε∞ = 0.417 of exact exchange (with ε∞ from r²SCAN in our DFT code); the meta-GGA r²SCAN; or the GGA PBEsol. With less exact exchange a trapped carrier tends to spread further. The cell has 144 sites, on r²SCAN's lattice from our DFT code, with the Γ point alone, a cutoff of 400 eV and the PAW files Hf_sv, O, Si_GW and Sn_d_GW. The starting structure and the spin came from an earlier search over sites, shapes and spins, in r²SCAN and HSE06 in our DFT code. HSE06 relaxed it at that spin, aiming at forces under 0.05 eV/Å. Each method was then made self-consistent at that one structure and spin, from HSE06's orbitals. The contact term includes VASP's perturbative term for the core's polarisation at O, which VASP finds with a GGA's potential in every method. It leaves out the frozen core's polarisation at Hf, Si and Sn. No quadrupole coupling is given for Hf, as the field gradient there depends too much on the PAW file or on spin–orbit coupling. The calculation is scalar-relativistic, with no spin–orbit coupling, and so has no g shift and no orbital term. It has no vibrations either. Nuclear spins, moments and abundances are from EasySpin's table, after Stone (IAEA INDC(NDS)-0658 and 0650).", "lab_check": "For nuclei other than transition-metal guests' own, the method passed its check against 73 measured couplings of 45 centres: HSE06's median error in a coupling's size was 7%, with 65 within 30%. DD-PBE0's was 7%, r²SCAN's 10% and PBEsol's 19%. HSE06's median error in 16 measured quadrupole couplings' sizes was 8%, and 58 of 71 centres had the point group of their source's model. Signs weren't checked, and many of the measured values were read from abstracts or from others' tables. Another 8 measured centres have no finished calculation.", "known_error": "In tests in HSE06 on a few centres, the largest coupling of the atom with the most spin changed by up to 7% in a cell twice as large (5 centres, in SiC, AlN, Si₃N₄ and HfO₂), by up to 3% with a higher cutoff and finer grids (9 centres), and by under 1% when relaxed further (10). In the first two of those tests, weaker couplings changed by up to 11% and 6%. All of those were at the Γ point. For five more centres in smaller cells of InGaZnO₄, In₂O₃ and ZnO, three of them at a mean-value point, the higher cutoff and finer grids changed none by over 4%. In narrower gaps the spin reaches further, and the errors are larger: for Se⁺ in Si, in PBEsol, 512 sites on a mesh changed the nearest Si's coupling by about 20%, and a weaker one by over a factor of two. Each PAW file was tested on a few small radicals or free ions, against all-electron X2C in PySCF in the same functional, with the coupling's operator by our own code. Each isotope below has VASP's error in a for the worst test with s-like spin, and for the worst with pure p or d spin, whose a comes from polarisation alone, where there was such a test. Those errors are percentages of the all-electron HSE06 value, and a positive one lies on the side away from zero. With p or d spin, much of r²SCAN's and PBEsol's difference from HSE06 in a is this error in the core's treatment, so b and the atoms' spins compare the functionals more fairly. The field gradients weren't tested in that way. Quadrupole couplings of B, Zn, Ga, Ge and In may be somewhat off. Searching 61 defects again, with three times the random moves, found a lower state at 7 of their 183 stable charges (4%).", "definitions": "Couplings are for H = S·A·I, with the state's whole spin S, and include the sign of the isotope's magnetic moment. The isotropic part a is the contact term. The axial part b is half of the dipolar principal value of largest size, so an axial tensor has a + 2b along its axis and a − b across it. At g = 2, 28.0 MHz splits a line by 1 mT. Vzz is the electric field gradient's principal value of largest size, and η is |Vxx − Vyy|/|Vzz|. In the methods other than HSE06, b and Vzz are from the principal values whose axes lie nearest to HSE06's. An atom's spin is the net spin, in electrons, of all the space that is nearer to it than to any other atom, so a vacancy's is shared among its neighbours. The parts by angular momentum are those within its PAW sphere, which misses much of a diffuse orbital and can take in some of a neighbour's. Places are in Å from the defect's middle. They and the axes are in the Cartesian frame of the primitive cell below. A small v is a vacancy.", "structure_in_HSE06": {"in_words": "One Sn lies on a 4-fold site of Si, with 4 O at 1.90 to 2.01 Å. One Hf lies between the sites, with 6 O at 1.89 to 2.76 Å. A 4-fold site of Si is empty, 2.85 Å from the Sn and 1.15 Å from the Hf. Those two atoms are 3.93 Å apart.", "atoms_as_element_x_y_z_spin": ["Sn 0.50 1.73 1.35 -0.01", "Hf -0.19 -1.34 -1.00 -0.01", "O -0.63 0.29 0.53 0.93", "O -1.39 -0.12 -1.87 0.04", "O -0.88 -2.24 0.51 0.04", "O 1.62 2.45 0.00 0.00", "O 1.65 1.21 2.78 0.01", "O -0.65 3.04 2.12 0.00", "O 1.54 -0.51 -0.88 0.00"]}, "spin_on_all_atoms_by_element": {"HSE06": {"Hf": -0.01, "O": 1.02, "Si": 0.0, "Sn": -0.01}, "DD-PBE0": {"Hf": -0.01, "O": 1.02, "Si": 0.0, "Sn": -0.01}, "r²SCAN": {"Hf": -0.01, "O": 1.02, "Si": 0.0, "Sn": -0.01}, "PBEsol": {"Hf": -0.01, "O": 1.02, "Si": 0.0, "Sn": -0.01}}, "isotopes": {"¹¹⁹Sn": {"I": "1/2", "γ/2π_MHz/T": -15.966, "natural_abundance_percent": 8.59, "tests_on_radicals": {"with s-like spin": {"all_electron_a_in_HSE06_MHz": -4108, "VASP's_error_percent": {"HSE06": -2, "r²SCAN": -3, "PBEsol": 4}}, "with pure p spin": {"all_electron_a_in_HSE06_MHz": -1134, "VASP's_error_percent": {"HSE06": -9, "r²SCAN": -22, "PBEsol": 8}}, "VASP's_error_in_b_in_HSE06_percent": 0}}, "¹⁷⁷Hf": {"I": "7/2", "γ/2π_MHz/T": 1.728, "Q_barn": 3.37, "natural_abundance_percent": 18.6, "tests_on_radicals": {"with pure d spin": "none", "with s-like spin": {"all_electron_a_in_HSE06_MHz": 511, "VASP's_error_percent": {"HSE06": 10, "r²SCAN": 10, "PBEsol": 12}}, "VASP's_error_in_b_in_HSE06_percent": -7}}, "¹⁷O": {"I": "5/2", "γ/2π_MHz/T": -5.774, "Q_barn": -0.0256, "natural_abundance_percent": 0.038, "tests_on_radicals": {"with s-like spin": {"all_electron_a_in_HSE06_MHz": -275, "VASP's_error_percent": {"HSE06": 3, "r²SCAN": 15, "PBEsol": 6}}, "with pure p spin": {"all_electron_a_in_HSE06_MHz": -58.8, "VASP's_error_percent": {"HSE06": 5, "r²SCAN": 69, "PBEsol": 19}}, "VASP's_error_in_b_in_HSE06_percent": 2}}, "²⁹Si": {"I": "1/2", "γ/2π_MHz/T": -8.465, "natural_abundance_percent": 4.6832, "tests_on_radicals": {"with s-like spin": {"all_electron_a_in_HSE06_MHz": -416, "VASP's_error_percent": {"HSE06": 1, "r²SCAN": -5, "PBEsol": 2}}, "with pure p spin": {"all_electron_a_in_HSE06_MHz": -145, "VASP's_error_percent": {"HSE06": 3, "r²SCAN": -15, "PBEsol": 8}}, "VASP's_error_in_b_in_HSE06_percent": -1}}}, "about_the_shells": "No symmetry was imposed on the runs. The approximate point group has those of the crystal's operations that keep the nearby atoms within 0.07 Å (0.2 Å in a flexible network, if its bonds match), and the main spins and their couplings within 15%, in HSE06 or on a mesh if one was run. Spins and tensors are averaged over it, since the supercell and its k-point often have less symmetry than the defect. Where they split like nuclei by more than that, the group found is too low. A shell is the nuclei of one element that lie about as far from the defect's middle and whose principal values match within about 5% of the largest, by symmetry or by chance. Its values are their mean, and its place, neighbours and axis are those of one of them. Only the defect's own atoms, those with the most spin and the most strongly coupled are given, and none that lies nearly as close to the defect's image in the next cell. The values are for one frozen structure, whose spin can be gathered on fewer atoms than ESR finds. A real centre that hops or tunnels between like distortions shows their average, and one on another of the host's sites may differ.", "approximate_point_group": "C1", "shells": [{"nucleus": "¹¹⁹Sn", "count": 1, "role": "the defect's own", "place_Å": "0.50 1.73 1.35", "from_the_nearest_atom_with_the_most_spin_Å": 2.01, "neighbours": "4 O at 1.90 to 2.01 Å", "spin_on_each_atom": {"HSE06": -0.008, "DD-PBE0": -0.008, "r²SCAN": -0.009, "PBEsol": -0.008}, "spin_in_its_sphere_in_HSE06": {"s": -0.009, "p": -0.013, "d": 0.008, "f": 0.004}, "isotropic_a_MHz": {"HSE06": 400, "DD-PBE0": 409, "r²SCAN": 428, "PBEsol": 408}, "axial_b_MHz": {"HSE06": 13.3, "DD-PBE0": 15.9, "r²SCAN": 12.4, "PBEsol": 9.53}, "principal_values_in_HSE06_MHz": [426, 390, 383], "axis_of_b_in_HSE06": "0.45 0.80 0.39"}, {"nucleus": "¹⁷⁷Hf", "count": 1, "role": "the defect's own", "place_Å": "-0.19 -1.34 -1.00", "from_the_nearest_atom_with_the_most_spin_Å": 2.28, "neighbours": "6 O at 1.89 to 2.76 Å", "spin_on_each_atom": {"HSE06": -0.013, "DD-PBE0": -0.013, "r²SCAN": -0.014, "PBEsol": -0.011}, "spin_in_its_sphere_in_HSE06": {"s": -0.001, "p": -0.001, "d": -0.013}, "isotropic_a_MHz": {"HSE06": -20.4, "DD-PBE0": -20.4, "r²SCAN": -22.5, "PBEsol": -22.2}, "axial_b_MHz": {"HSE06": -0.36, "DD-PBE0": -0.42, "r²SCAN": -0.35, "PBEsol": -0.22}, "principal_values_in_HSE06_MHz": [-21.1, -20.1, -19.9], "axis_of_b_in_HSE06": "0.14 0.71 0.69"}, {"nucleus": "¹⁷O", "count": 1, "role": "the one with the most spin in HSE06", "place_Å": "-0.63 0.29 0.53", "neighbours": "1 Sn at 2.01 Å and 1 Hf at 2.28 Å", "spin_on_each_atom": {"HSE06": 0.925, "DD-PBE0": 0.962, "r²SCAN": 0.875, "PBEsol": 0.747}, "spin_in_its_sphere_in_HSE06": {"s": 0.012, "p": 0.729}, "isotropic_a_MHz": {"HSE06": -44.3, "DD-PBE0": -57.4, "r²SCAN": -96.0, "PBEsol": -21.3}, "core's_part_of_a_in_HSE06_MHz": 116, "axial_b_MHz": {"HSE06": -134, "DD-PBE0": -138, "r²SCAN": -128, "PBEsol": -107}, "principal_values_in_HSE06_MHz": [-312, 92.7, 86.7], "axis_of_b_in_HSE06": "0.22 -0.62 0.75", "quadrupole_coupling_eQVzz/h_MHz": {"HSE06": -13.8, "DD-PBE0": -14.5, "r²SCAN": -12.9, "PBEsol": -9.71}, "η_in_HSE06": 0.78}, {"nucleus": "¹⁷O", "count": 1, "place_Å": "-1.39 -0.12 -1.87", "from_the_nearest_atom_with_the_most_spin_Å": 2.56, "neighbours": "1 Si at 1.62 Å and 1 Hf at 1.92 Å", "spin_on_each_atom": {"HSE06": 0.042, "DD-PBE0": 0.028, "r²SCAN": 0.061, "PBEsol": 0.091}, "spin_in_its_sphere_in_HSE06": {"s": 0.002, "p": 0.039}, "isotropic_a_MHz": {"HSE06": -14.9, "DD-PBE0": -14.4, "r²SCAN": -18.9, "PBEsol": -13.6}, "core's_part_of_a_in_HSE06_MHz": 6.19, "axial_b_MHz": {"HSE06": -7.81, "DD-PBE0": -5.48, "r²SCAN": -10.8, "PBEsol": -14.7}, "principal_values_in_HSE06_MHz": [-30.5, -7.26, -6.92], "axis_of_b_in_HSE06": "0.14 0.50 0.86", "quadrupole_coupling_eQVzz/h_MHz": {"HSE06": -2.8, "DD-PBE0": -2.98, "r²SCAN": -2.5, "PBEsol": -2.31}, "η_in_HSE06": 0.15}, {"nucleus": "¹⁷O", "count": 1, "place_Å": "-0.88 -2.24 0.51", "from_the_nearest_atom_with_the_most_spin_Å": 2.54, "neighbours": "1 Si at 1.61 Å and 1 Hf at 1.89 Å", "spin_on_each_atom": {"HSE06": 0.038, "DD-PBE0": 0.025, "r²SCAN": 0.052, "PBEsol": 0.075}, "spin_in_its_sphere_in_HSE06": {"s": 0.001, "p": 0.035}, "isotropic_a_MHz": {"HSE06": -6.83, "DD-PBE0": -7.58, "r²SCAN": -8.84, "PBEsol": -4.24}, "core's_part_of_a_in_HSE06_MHz": 5.7, "axial_b_MHz": {"HSE06": -7.17, "DD-PBE0": -5.26, "r²SCAN": -9.36, "PBEsol": -12.3}, "principal_values_in_HSE06_MHz": [-21.2, 0.52, 0.17], "axis_of_b_in_HSE06": "0.24 0.91 0.34", "quadrupole_coupling_eQVzz/h_MHz": {"HSE06": -2.81, "DD-PBE0": -2.99, "r²SCAN": -2.47, "PBEsol": -2.28}, "η_in_HSE06": 0.38}, {"nucleus": "²⁹Si", "count": 2, "place_Å": "-2.94 -0.21 -2.33", "from_the_nearest_atom_with_the_most_spin_Å": 3.71, "neighbours": "4 O at 1.59 to 1.63 Å", "spin_on_each_atom": {"HSE06": 0.0, "DD-PBE0": 0.0, "r²SCAN": 0.0, "PBEsol": 0.0}, "isotropic_a_MHz": {"HSE06": 1.56, "DD-PBE0": 1.14, "r²SCAN": 2.55, "PBEsol": 3.36}, "axial_b_MHz": {"HSE06": -0.38, "DD-PBE0": -0.36, "r²SCAN": -0.39, "PBEsol": -0.41}, "principal_values_in_HSE06_MHz": [2.04, 1.84, 0.8], "axis_of_b_in_HSE06": "0.88 0.06 0.47"}, {"nucleus": "²⁹Si", "count": 1, "place_Å": "-0.43 4.17 3.26", "from_the_nearest_atom_with_the_most_spin_Å": 4.74, "neighbours": "4 O at 1.61 to 1.62 Å", "spin_on_each_atom": {"HSE06": 0.0, "DD-PBE0": 0.0, "r²SCAN": 0.0, "PBEsol": 0.0}, "isotropic_a_MHz": {"HSE06": 0.64, "DD-PBE0": 0.63, "r²SCAN": 0.74, "PBEsol": 0.77}, "axial_b_MHz": {"HSE06": -0.1, "DD-PBE0": -0.1, "r²SCAN": -0.09, "PBEsol": -0.08}, "principal_values_in_HSE06_MHz": [0.75, 0.73, 0.45], "axis_of_b_in_HSE06": "-0.04 0.91 0.40"}, {"nucleus": "²⁹Si", "count": 1, "place_Å": "2.17 3.91 -0.43", "from_the_nearest_atom_with_the_most_spin_Å": 4.67, "neighbours": "4 O at 1.60 to 1.62 Å", "spin_on_each_atom": {"HSE06": 0.0, "DD-PBE0": 0.0, "r²SCAN": 0.0, "PBEsol": 0.0}, "isotropic_a_MHz": {"HSE06": 0.62, "DD-PBE0": 0.61, "r²SCAN": 0.69, "PBEsol": 0.97}, "axial_b_MHz": {"HSE06": -0.12, "DD-PBE0": -0.12, "r²SCAN": -0.11, "PBEsol": -0.1}, "principal_values_in_HSE06_MHz": [0.75, 0.73, 0.38], "axis_of_b_in_HSE06": "0.62 0.77 -0.15"}], "agreement_between_methods": {"about": "Each is against HSE06. The overlap is 1 − Σ|s − s′|/Σ(|s| + |s′|) over all atoms, and is 1 where their spins are the same. The counts and the mean are over the shells above that have a principal value of 5 MHz or more in HSE06, and the mean is of the changes' sizes, in the principal value whose axis lies nearest to that of HSE06's largest.", "DD-PBE0": {"overlap_of_the_atoms'_spins": 0.96, "shells_with_the_same_sign_of_a": "5 of 5", "same_strongest_shell": true, "mean_change_in_the_largest_principal_value_percent": 8}, "r²SCAN": {"overlap_of_the_atoms'_spins": 0.95, "shells_with_the_same_sign_of_a": "5 of 5", "same_strongest_shell": true, "mean_change_in_the_largest_principal_value_percent": 18}, "PBEsol": {"overlap_of_the_atoms'_spins": 0.83, "shells_with_the_same_sign_of_a": "5 of 5", "same_strongest_shell": true, "mean_change_in_the_largest_principal_value_percent": 22}}, "host_crystal": {"space_group": "P3_221", "primitive_cell_Å": ["4.9192 0.0000 0.0000", "-2.4596 4.2602 0.0000", "0.0000 0.0000 5.4160"], "supercell_matrix": [[-2, 1, 0], [-2, -3, 0], [2, 1, 2]], "nearest_image_Å": 13}, "run_times": ["a rough start in PBEsol or PBEsol+U, an HSE06 relaxation, and the couplings in HSE06 and then in the three other methods, in VASP (144 atoms): 6,646 s on 16 vCPUs (AMD EPYC)."]}